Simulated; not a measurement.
{"formula": "SrBi2HfO6", "space_group": "R3", "property": "electric field gradients and quadrupole couplings", "method": {"name": "r²SCAN", "program": "dft", "known_error": "In our tests on 74 crystals, 83 quadrupole couplings of various elements lay typically 10% from the measured ones, and within 25% four times in five, though small ones can be far off."}, "notes": ["The gradients are for atoms at rest. Vzz is the tensor's principal value of largest size. A coupling is the size of eQVzz/h, for the isotope's tabulated quadrupole moment Q (Stone, IAEA, INDC(NDS)-0833, 2021, and for Bi arXiv:2503.19488). A site's number counts its element's sites in the structure's order. The gradients are calculated with harder PAW data than usual, which can change the gradients at elements other than Bi by about a tenth.", "Spin–orbit coupling is left out, which can move the gradients at and beside Bi and Hf. In our tests it moved some heavy elements' by next to nothing, and Bi's in Bi₂Se₃ by over half.", "The remaining notes are on the crystal's structure and ground state.", "With spin–orbit coupling a gap in r²SCAN is usually too narrow, so it needn't be nearer the real one than the gap without."], "caution": "The crystal's structure or ground state is in some doubt; see the notes after the results.", "structure": {"cell": {"a": 6.015, "c": 15.066}, "sites": [["Bi", "3a", 0, 0, 0], ["Bi", "3a", 0, 0, 0.4995], ["Sr", "3a", 0, 0, 0.7211], ["Hf", "3a", 0, 0, 0.2084], ["O", "9b", 0.0742, 0.4116, 0.7722], ["O", "9b", 0.0733, 0.7348, 0.2654]], "relaxed_in": "r²SCAN", "starting_structure": "a guess, made by putting other elements into a known structure and scaling its cell"}, "values": {"sites": {"Bi1": {"Vzz_1e21_V_per_m2": -47.8, "asymmetry": 0.0, "Vzz_axis": "along c", "isotope": "209Bi", "quadrupole_coupling_size_MHz": 488, "highest_NQR_line_MHz": 81.3}, "Bi2": {"Vzz_1e21_V_per_m2": -9.11, "asymmetry": 0.0, "Vzz_axis": "along c", "isotope": "209Bi", "quadrupole_coupling_size_MHz": 93.0, "highest_NQR_line_MHz": 15.5}, "Sr": {"Vzz_1e21_V_per_m2": 7.36, "asymmetry": 0.0, "isotope": "87Sr", "quadrupole_coupling_size_MHz": 54.3, "highest_NQR_line_MHz": 9.04}, "Hf": {"Vzz_1e21_V_per_m2": 12.0, "asymmetry": 0.0, "isotope": "177Hf", "quadrupole_coupling_size_MHz": 979, "highest_NQR_line_MHz": 210}, "O1": {"Vzz_1e21_V_per_m2": 6.15, "asymmetry": 0.39, "isotope": "17O", "quadrupole_coupling_size_MHz": 3.81, "highest_NQR_line_MHz": 1.11}, "O2": {"Vzz_1e21_V_per_m2": 3.68, "asymmetry": 0.53, "isotope": "17O", "quadrupole_coupling_size_MHz": 2.28, "highest_NQR_line_MHz": 0.651}}}, "ground_state": {"method": "r²SCAN", "program": "dft", "energy_above_hull_meV_per_atom": 103, "magnetic_order": "none"}, "notes_on_the_results": {"notes": ["By Löwdin's projections, Bi1's p orbital along the axis of Vzz holds 0.64 electrons, and the two across it 0.52 each on average; Bi2's p orbital along the axis of Vzz holds 0.55 electrons, and the two across it 0.52 each on average. These counts move charge from anions to cations, so they compare only between sites with like neighbours, and to about 0.03 electron. In our tests an imbalance of under 0.2 electron followed the gradient poorly.", "The remaining notes are on the crystal's structure and ground state.", "The crystal's relaxation moved far from the starting structure.", "Without spin–orbit coupling, a wide gap in r²SCAN of an oxide of Bi is typically within about 10% of the measured edge of absorption."]}, "run_times": {"this_property": ["r²SCAN single point with electric field gradients (10 atoms, 6×6×6 k-mesh, 800 eV cutoff): 56 s on 4 vCPUs (AMD EPYC).", "r²SCAN single point (10 atoms, 6×6×6 k-mesh): 20 s on 4 vCPUs (AMD EPYC).", "Together these used 5.1 vCPU-minutes."]}}